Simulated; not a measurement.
{"formula": "Cu2CdSnTe2S2", "space_group": "Fmm2", "property": "point defect", "of": {"defect": "Cu vacancy"}, "method": {"name": "r²SCAN+rVV10 supercell at one k-point, searched from several starting structures in PBEsol, corrected for its size, and set against HSE06's band edges", "program": "VASP 6.6.1, with our DFT code for the band edges and the permittivity, and pydefect 0.10.1 for the correction", "known_error": "This sort of defect wasn't checked systematically, but donors' levels deeper than 0.1 eV were 0.4 eV from measured ones on average, and anion vacancies' 0.6 eV; formation energies were 0.5 eV off for Schottky and Frenkel pairs, nearly all in halides, and a like calculation of neutral oxygen vacancies was 0.8 eV off; those tests had no host whose gap r²SCAN closes."}, "notes": ["The remaining notes are on the crystal's structure and ground state.", "r²SCAN+rVV10 puts Cu's and Ag's filled d levels too high, so such a compound's gap is typically 0.6 to 1.1 eV too narrow, and can close."], "caution": "Some of these results are doubtful; see the notes after them.", "structure": {"cell": {"a": 8.31, "b": 8.333, "c": 11.581}, "sites": [["Cu", "8b", 0.25, 0.25, 0], ["Cd", "4a", 0, 0, 0.2059], ["Sn", "4a", 0, 0, 0.7189], ["Te", "8c", 0, 0.247, 0.3694], ["S", "8d", 0.2372, 0, 0.5879]], "relaxed_in": "r²SCAN+rVV10", "starting_structure": "a calculated one from the Open Quantum Materials Database"}, "values": {"host_band_gap_eV": 0.56, "stable_charges": [0, -1], "transition_levels": [{"charges": "0/-1", "above_valence_band_eV": 0.03, "below_conduction_band_eV": 0.53, "kind": "shallow acceptor"}], "formation_energy_with_fermi_level_at_valence_band_top_eV": {"0": 0.45, "-1": 0.48}, "formation_energy_with_fermi_level_in_mid_gap_eV": 0.2, "growth_for_these_energies": {"favours_the_defect": "most", "chemical_potentials_from_elements_at_0_K_eV": {"Cu": -0.15}, "in_equilibrium_with": ["the phases into which the crystal would decompose, in its place", "solid SnTe from the Materials Project", "solid Cu₅Sn₂Te₇ from the Materials Project", "solid Sn₄Te₅ (structure by analogy)"]}, "opposite_growth": {"chemical_potentials_from_elements_at_0_K_eV": {"Cu": 0.0}, "in_equilibrium_with": ["the phases into which the crystal would decompose, in its place", "elemental Cu"], "adds_to_formation_energy_eV": 0.15}}, "ground_state": {"method": "r²SCAN+rVV10", "program": "our DFT code", "energy_above_hull_meV_per_atom": 58, "magnetic_order": "none"}, "notes_on_the_results": {"notes": ["Charges from +1 to −1 were calculated, in a supercell of 48 atoms whose images lie 11.0 Å apart. There, at one mean-value k-point, away from Γ, VASP relaxed six defect structures with PBEsol, and then, with r²SCAN+rVV10, the best at each charge that the defect held. A relaxation stops, often at its first step in the second functional, once it is predicted to gain under 4 meV more in the first or 8 meV in the second, and that gain is counted. One that runs out of steps may have up to 50 meV left. The size correction (after Kumagai and Oba) uses a static permittivity of 12.0 to 13.9 by axis, from our DFT code's perturbation theory with r²SCAN. That functional gives this crystal a direct gap of only 0.06 eV, so the permittivity is a rough one, from a coarse k-mesh that avoids the points of high symmetry.", "Aligned by the mean electrostatic potential, HSE06's valence-band top lies 0.43 eV below r²SCAN+rVV10's, and its conduction-band bottom 0.09 eV above r²SCAN+rVV10's, whose gap is 0.04 eV with the supercell's settings. Since its bands meet or nearly do, r²SCAN+rVV10's edges needn't be the same states as HSE06's, so whatever rests on them is rough. Spin–orbit coupling is left out, and may narrow that gap by up to a few tenths of an eV. Unless it is said below, a deep level stays put while those edges move, so its depth changes by that edge's shift.", "The level (0/−1) is shallow: no deeper state of its hole was found by a search that began in PBEsol, and a hydrogen-like model with a calculated band mass of 0.37 free-electron masses binds it by roughly 0.03 eV.", "At a charge of −1, its 2 nearest S (at first 2.32 Å away) move about 0.1 Å outwards, and its 2 nearest Te (at first 2.57 Å away) move about 0.2 Å inwards.", "These energies put the crystal 58 meV per atom above its competing phases of other formulas, so it is taken as level with them, which narrows the chemical potentials' range or fixes them.", "With the Fermi level less than 0.08 eV below the conduction-band bottom its energy is below zero, so it would form until it had pushed the Fermi level back. No growth is in equilibrium with so unstable a crystal. Its own atoms' chemical potentials are on average 0.06 eV higher than those that are used, and one element's may be many times that, which would shift the formation energies, but not the levels.", "With so narrow a gap in r²SCAN the bands are far from parabolic, so the band mass is rough, and so is a shallow level's depth."]}, "run_times": {"this_property": ["Our DFT code, r²SCAN single point, 2 runs (8 atoms): 5 s (4×4×4 k-mesh) and 51 s (432 k-points) on 4 vCPUs.", "Our DFT code, r²SCAN single point with band energies, 4 runs (8 atoms): from 8 s (5×5×5 k-mesh, bands at 4 k-points) to 50 s (245 k-points, bands at 183 k-points) on 4 vCPUs, summing to 96 s.", "Our DFT code, HSE06 single point with band energies, 2 runs (8 atoms, 75 k-points): 56 s (bands at 4 k-points) and 86 s (bands at 2 k-points) on 16 vCPUs.", "Our DFT code, HSE06 single point (8 atoms, 75 k-points): 65 s on 16 vCPUs (Intel Xeon).", "Our DFT code, r²SCAN DFPT permittivity and Born charges with their ground state (8 atoms, 45 k-points): 9.7 min on 4 vCPUs (Intel Xeon Platinum 8488C).", "Our DFT code, r²SCAN DFPT Γ-point phonons with their ground state (8 atoms, 45 k-points): 7.8 min on 16 vCPUs (AMD EPYC).", "pydefect, finite-size charge corrections, 5 runs: 2 to 3 s each on 4 vCPUs, summing to 11 s.", "Its runs, timed or not, include those on the perfect crystal, and any on an element, but not those behind its hull of competing phases."]}}